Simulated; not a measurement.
{"material": "amorphous Si₆₃Ge₂₆Nb₁₁ oxide", "nominal_atomic_percent": {"Ge": 8.51, "Nb": 3.6, "O": 67.27, "Si": 20.62}, "how_its_cells_were_made": "The learned potential PET-MAD-S 1.6 cooled 6 melts of about 100 atoms (starting temperature 4100 to 4400 K) at 89 to 96 K/ps, with its pressure corrected to DFT's, to 45% of their starting temperature, and then to 300 K in a few ps. VASP, in r²SCAN+rVV10 without spin, then relaxed each glass's atoms and volume at 0 K. Springs kept the hot anions from pairing. So fast a quench leaves more disorder than a real glass has, and the composition may really crystallise or unmix.", "cell": "Number 5 of 6. One cell's values scatter about the glass's.", "atoms_in_the_cell": {"Ge": 8, "Nb": 4, "O": 66, "Si": 20}, "structure": {"method": "A learned potential's quench, last relaxed in r²SCAN+rVV10 by our DFT code.", "cubic_cell_side_angstrom": 11.299, "positions_angstrom": {"Ge": [[8.26, 5.72, 1.25], [2.76, 2.81, 5.05], [0.84, 10.97, 9.37], [6.6, 4.79, 9.09], [6.36, 6.06, 6.32], [5.07, 2.2, 7.07], [8.36, 8.81, 0.17], [10.04, 1.65, 10.81]], "Nb": [[3.7, 0.44, 2.47], [9.48, 11.16, 2.33], [6.87, 3.94, 3.64], [10.39, 11.11, 6.73]], "O": [[0.54, 9.27, 9.07], [4.49, 2.75, 5.45], [9.57, 10.17, 8.26], [9.86, 8.76, 10.62], [4.78, 9.5, 5.93], [2.93, 8.99, 11.08], [8.2, 5.53, 9.02], [2.47, 11.27, 9.83], [7.54, 7.12, 7.05], [4.68, 7.14, 0.72], [6.08, 4.7, 7.4], [6.83, 0.48, 9.85], [9.77, 9.49, 3.28], [8.26, 4.89, 2.78], [3.4, 8.1, 4.2], [11.03, 0.22, 10.6], [4.04, 11.25, 0.65], [9.39, 4.75, 0.41], [1.34, 6.67, 8.59], [2.0, 4.22, 9.2], [9.85, 7.53, 8.32], [2.3, 7.65, 1.89], [7.14, 9.07, 10.24], [6.32, 2.93, 2.04], [9.64, 5.53, 6.7], [6.76, 2.01, 7.64], [10.84, 4.83, 4.42], [2.28, 1.29, 4.12], [0.01, 2.51, 3.54], [6.75, 5.46, 0.49], [5.17, 0.16, 3.27], [0.11, 0.17, 2.61], [6.7, 11.25, 5.5], [9.97, 7.24, 4.67], [2.96, 5.31, 7.06], [9.33, 1.33, 1.06], [0.09, 0.51, 5.24], [0.27, 5.51, 10.72], [5.03, 4.5, 3.31], [8.95, 0.95, 6.31], [2.65, 6.35, 10.83], [0.76, 6.44, 6.06], [10.52, 9.45, 5.85], [6.73, 3.24, 9.88], [3.67, 2.39, 2.17], [0.44, 0.5, 7.88], [6.99, 5.3, 4.93], [8.96, 1.91, 9.43], [6.55, 10.08, 7.84], [1.99, 2.94, 6.65], [7.28, 2.52, 4.86], [5.28, 5.7, 9.79], [4.81, 10.11, 9.71], [8.41, 7.45, 1.27], [2.59, 10.18, 2.8], [4.1, 3.07, 8.22], [4.39, 4.45, 0.71], [4.96, 6.89, 5.85], [0.38, 4.53, 1.9], [2.07, 4.06, 4.02], [2.78, 7.95, 6.76], [0.83, 8.55, 3.91], [11.15, 2.96, 11.05], [4.62, 0.51, 7.06], [8.55, 0.62, 3.73], [8.32, 10.2, 1.19]], "Si": [[4.78, 3.53, 1.99], [8.82, 6.43, 7.79], [5.67, 10.65, 6.59], [6.38, 10.27, 9.44], [10.61, 8.7, 4.39], [1.96, 6.61, 7.11], [7.82, 1.02, 5.13], [0.63, 1.06, 3.86], [1.58, 5.67, 9.83], [10.61, 6.0, 5.48], [3.56, 10.41, 10.67], [3.11, 7.56, 0.5], [2.75, 3.87, 7.8], [0.53, 4.03, 3.44], [2.27, 8.64, 3.19], [10.24, 8.91, 9.05], [7.33, 1.89, 9.2], [5.21, 5.72, 0.12], [3.99, 8.14, 5.69], [10.97, 4.42, 0.43]]}}, "density": {"method": "The volume that VASP's r²SCAN+rVV10 gave after the learned potential's quench.", "known_error": "It was 4% from the measured density (root mean square) in 45 oxide glasses and dense films.", "g_per_cm3": 2.96}, "thermal_conductivity": {"method": "Calculated by the harmonic theory of Allen and Feldman, in r²SCAN+rVV10 without spin, by our plane-wave PAW DFT code. That relaxed the cell's atoms again at its volume, to 0.003 eV/Å, and found its force constants by perturbation theory, at 500 eV and Γ. They were interpolated to 4×4×4 wavevectors, with the long-ranged forces of the Born charges. A mode's diffusivity sums its couplings to the others by the heat flux, and we gave that sum's delta function a Gaussian's standard deviation of 1.4 meV, which is four spacings of the lower half of the modes. The modes have Bose–Einstein statistics, and the structure is frozen at every temperature. Anharmonicity, the long free paths of sound waves, any electrons' heat and a film's interfaces are left out.", "known_error": "It usually reads low, and it failed its check on films. For about 55 bulk oxide glasses at room temperature, it gave a median 0.8 of the measured value, and 0.65 to 1.1 for eight in ten. About a quarter of those were measured as diffusivities, which we multiplied by our own heat capacities. For 19 oxide and nitride films the median was 0.8 too, but that range was 0.5 to 1.6, and it predicted the changes between one laboratory's films no better than assuming none. In–Zn and In–Ga–Zn oxides read 0.45 to 0.75, and no oxide of Hf or Zr could be checked. Other temperatures are nearly unchecked, and the cold values can be much lower still, as Si₃N₄'s was at 100 K.", "cautions": ["Some of these results are doubtful; see the notes after them."], "at_300_k_w_per_m_k": 0.762, "along_x_y_and_z_at_300_k_w_per_m_k": [0.701, 0.757, 0.828], "by_temperature_w_per_m_k": {"100 K": 0.446, "150 K": 0.576, "200 K": 0.659, "250 K": 0.718, "300 K": 0.762, "400 K": 0.824, "500 K": 0.863, "600 K": 0.889}, "notes_on_the_results": {"cautions": ["In this cell, some interpolated modes away from Γ are imaginary, and are left out."]}}, "dielectric_response": {"method": "Perturbation theory in r²SCAN+rVV10 by our DFT code, on a shifted 2×2×2 mesh, with the ions' part from the harmonic modes at Γ. One soft mode can dominate that part in a cell.", "known_error": "These weren't themselves checked against measurements. In 356 oxide cells both constants were a median 2% above those of a method in VASP, whose static constant erred by about 25% against measured oxides. That one was 1.6 to 1.8 times too high for five of nine films with much La or Zr, and only 0.4 to 0.6 of the four highest measured constants, those of Nb₂O₅, SrTa₂O₆, LaLuO₃ and a bismuth borate.", "electronic_dielectric_constant": 2.55, "static_dielectric_constant": 5.34, "mean_born_charges_e": {"Ge": 3.37, "Nb": 4.73, "O": -1.73, "Si": 3.43}}, "run_times": ["r²SCAN+rVV10 relaxation, perturbation theory with a field and Allen–Feldman sums in our DFT code (98 atoms): 464 s on 16 vCPUs (AMD EPYC)."]}